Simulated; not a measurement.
{"formula": "C15H10ClN3O5", "space_group": "P-1", "property": "electric field gradients and quadrupole couplings", "method": {"name": "r²SCAN+rVV10", "program": "dft", "known_error": "In our tests on 74 crystals, 83 quadrupole couplings of various elements lay typically 10% from the measured ones, and within 25% four times in five, though small ones can be far off."}, "notes": ["The gradients are for atoms at rest. Vzz is the tensor's principal value of largest size. A coupling is the size of eQVzz/h, for the isotope's tabulated quadrupole moment Q (Stone, IAEA, INDC(NDS)-0833, 2021). A site's number counts its element's sites in the structure's order.", "Our tests had no ²H, and no ¹⁴N in a molecule. Where water or a CH₃, NH₃ or NH₄ group turns, a measured coupling is an average, and can be far smaller."], "caution": "Some of these results are doubtful; see the notes after them.", "structure": {"cell": {"a": 4.885, "b": 9.853, "c": 14.453, "alpha": 99.6, "beta": 89.46, "gamma": 87.29}, "sites": [["C", "2i", 0.0407, 0.1867, 0.2031], ["C", "2i", 0.0852, 0.4639, 0.6353], ["C", "2i", 0.0606, 0.1523, 0.291], ["C", "2i", 0.0501, 0.6941, 0.2618], ["C", "2i", 0.1063, 0.9427, 0.679], ["C", "2i", 0.0743, 0.6413, 0.3445], ["C", "2i", 0.1379, 0.3594, 0.805], ["C", "2i", 0.1656, 0.3068, 0.8929], ["C", "2i", 0.1636, 0.8767, 0.8552], ["C", "2i", 0.1943, 0.1213, 0.4331], ["C", "2i", 0.2188, 0.8402, 0.9484], ["C", "2i", 0.2732, 0.5178, 0.7008], ["C", "2i", 0.2973, 0.4658, 0.7844], ["C", "2i", 0.3041, 0.0071, 0.7354], ["C", "2i", 0.3324, 0.9711, 0.8242], ["H", "2i", 0.0634, 0.5036, 0.5704], ["H", "2i", 0.1703, 0.2623, 0.1816], ["H", "2i", 0.1954, 0.1918, 0.0294], ["H", "2i", 0.1701, 0.1861, 0.5015], ["H", "2i", 0.1748, 0.7764, 0.2479], ["H", "2i", 0.3648, 0.31, 0.9266], ["H", "2i", 0.3979, 0.601, 0.6876], ["H", "2i", 0.371, 0.0484, 0.4314], ["H", "2i", 0.4317, 0.0814, 0.7114], ["H", "2i", 0.4842, 0.0185, 0.8717], ["O", "2i", 0.0484, 0.9547, 0.5889], ["O", "2i", 0.2258, 0.2054, 0.3623], ["O", "2i", 0.2923, 0.6532, 0.4867], ["O", "2i", 0.4167, 0.7893, 0.3928], ["O", "2i", 0.4465, 0.8483, 0.984], ["N", "2i", 0.0022, 0.7928, 0.9921], ["N", "2i", 0.0438, 0.7429, 0.0727], ["N", "2i", 0.2741, 0.6985, 0.4128], ["Cl", "2i", 0.5198, 0.5405, 0.8678]], "relaxed_in": "r²SCAN+rVV10", "starting_structure": "a measured one from the Crystallography Open Database"}, "values": {"sites": {"C1": {"Vzz_1e21_V_per_m2": 1.93, "asymmetry": 0.18}, "C2": {"Vzz_1e21_V_per_m2": 3.31, "asymmetry": 0.28}, "C3": {"Vzz_1e21_V_per_m2": -3.31, "asymmetry": 0.59}, "C4": {"Vzz_1e21_V_per_m2": 3.22, "asymmetry": 0.21}, "C5": {"Vzz_1e21_V_per_m2": -3.58, "asymmetry": 0.35}, "C6": {"Vzz_1e21_V_per_m2": -2.94, "asymmetry": 0.78}, "C7": {"Vzz_1e21_V_per_m2": 2.22, "asymmetry": 0.14}, "C8": {"Vzz_1e21_V_per_m2": 2.21, "asymmetry": 0.48}, "C9": {"Vzz_1e21_V_per_m2": 1.5, "asymmetry": 0.78}, "C10": {"Vzz_1e21_V_per_m2": -4.83, "asymmetry": 0.99}, "C11": {"Vzz_1e21_V_per_m2": 3.27, "asymmetry": 0.66}, "C12": {"Vzz_1e21_V_per_m2": 2.61, "asymmetry": 0.31}, "C13": {"Vzz_1e21_V_per_m2": -3.58, "asymmetry": 0.46}, "C14": {"Vzz_1e21_V_per_m2": 1.95, "asymmetry": 0.38}, "C15": {"Vzz_1e21_V_per_m2": 3.06, "asymmetry": 0.23}, "H1": {"Vzz_1e21_V_per_m2": 2.89, "asymmetry": 0.04, "isotope": "2H", "quadrupole_coupling_size_MHz": 0.199, "highest_NQR_line_MHz": 0.152}, "H2": {"Vzz_1e21_V_per_m2": 2.88, "asymmetry": 0.08, "isotope": "2H", "quadrupole_coupling_size_MHz": 0.199, "highest_NQR_line_MHz": 0.154}, "H3": {"Vzz_1e21_V_per_m2": 2.79, "asymmetry": 0.23, "isotope": "2H", "quadrupole_coupling_size_MHz": 0.192, "highest_NQR_line_MHz": 0.155}, "H4": {"Vzz_1e21_V_per_m2": 2.74, "asymmetry": 0.06, "isotope": "2H", "quadrupole_coupling_size_MHz": 0.19, "highest_NQR_line_MHz": 0.145}, "H5": {"Vzz_1e21_V_per_m2": 2.88, "asymmetry": 0.04, "isotope": "2H", "quadrupole_coupling_size_MHz": 0.199, "highest_NQR_line_MHz": 0.151}, "H6": {"Vzz_1e21_V_per_m2": 2.58, "asymmetry": 0.1, "isotope": "2H", "quadrupole_coupling_size_MHz": 0.178, "highest_NQR_line_MHz": 0.138}, "H7": {"Vzz_1e21_V_per_m2": 2.8, "asymmetry": 0.07, "isotope": "2H", "quadrupole_coupling_size_MHz": 0.194, "highest_NQR_line_MHz": 0.148}, "H8": {"Vzz_1e21_V_per_m2": 2.58, "asymmetry": 0.04, "isotope": "2H", "quadrupole_coupling_size_MHz": 0.178, "highest_NQR_line_MHz": 0.136}, "H9": {"Vzz_1e21_V_per_m2": 2.87, "asymmetry": 0.07, "isotope": "2H", "quadrupole_coupling_size_MHz": 0.198, "highest_NQR_line_MHz": 0.152}, "H10": {"Vzz_1e21_V_per_m2": 2.77, "asymmetry": 0.06, "isotope": "2H", "quadrupole_coupling_size_MHz": 0.191, "highest_NQR_line_MHz": 0.146}, "O1": {"Vzz_1e21_V_per_m2": 16.5, "asymmetry": 0.9, "isotope": "17O", "quadrupole_coupling_size_MHz": 10.2, "highest_NQR_line_MHz": 2.75}, "O2": {"Vzz_1e21_V_per_m2": 16.9, "asymmetry": 0.96, "isotope": "17O", "quadrupole_coupling_size_MHz": 10.5, "highest_NQR_line_MHz": 2.79}, "O3": {"Vzz_1e21_V_per_m2": -22.3, "asymmetry": 0.66, "isotope": "17O", "quadrupole_coupling_size_MHz": 13.8, "highest_NQR_line_MHz": 3.87}, "O4": {"Vzz_1e21_V_per_m2": -22.0, "asymmetry": 0.69, "isotope": "17O", "quadrupole_coupling_size_MHz": 13.6, "highest_NQR_line_MHz": 3.8}, "O5": {"Vzz_1e21_V_per_m2": -14.8, "asymmetry": 0.34, "isotope": "17O", "quadrupole_coupling_size_MHz": 9.17, "highest_NQR_line_MHz": 2.69}, "N1": {"Vzz_1e21_V_per_m2": -7.83, "asymmetry": 0.79, "isotope": "14N", "quadrupole_coupling_size_MHz": 3.87, "highest_NQR_line_MHz": 3.67}, "N2": {"Vzz_1e21_V_per_m2": -11.4, "asymmetry": 0.16, "isotope": "14N", "quadrupole_coupling_size_MHz": 5.61, "highest_NQR_line_MHz": 4.44}, "N3": {"Vzz_1e21_V_per_m2": -2.37, "asymmetry": 0.08, "isotope": "14N", "quadrupole_coupling_size_MHz": 1.17, "highest_NQR_line_MHz": 0.903}, "Cl": {"Vzz_1e21_V_per_m2": 35.1, "asymmetry": 0.17, "Vzz_axis": "towards a neighbouring C", "isotope": "35Cl", "quadrupole_coupling_size_MHz": 69.4, "highest_NQR_line_MHz": 34.9}}}, "ground_state": {"method": "r²SCAN+rVV10", "program": "dft", "energy_above_hull_meV_per_atom": 408, "magnetic_order": "none"}, "notes_on_the_results": {"notes": ["By Löwdin's projections, Cl's p orbital along the axis of Vzz holds 1.27 electrons, and the two across it 1.92 each on average. These counts move charge from anions to cations, so they compare only between sites with like neighbours, and to about 0.03 electron. In our tests such counts followed large changes of a gradient, but not always those of about 10%.", "Where the asymmetry is near 1, Vzz's sign and axis say little.", "The remaining notes are on the crystal's structure and ground state.", "Its volume ends 7% smaller than in the measured structure from which it began. The calculation leaves out thermal and zero-point expansion.", "In our tests on crystals of molecules, so narrow a gap in r²SCAN+rVV10 was typically 25 to 40% narrower than HSE06's, which may itself be too narrow."]}, "run_times": {"this_property": ["r²SCAN+rVV10 single point with electric field gradients (68 atoms, 60 k-points): 41 s on 16 vCPUs (Intel Xeon).", "r²SCAN+rVV10 single point (68 atoms, 60 k-points): 81 s on 16 vCPUs (Intel Xeon).", "Together these used 33 vCPU-minutes."]}}